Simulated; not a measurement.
{"formula": "K2HfBr4Cl2", "space_group": "C2/m", "property": "Bader charges", "method": {"name": "r²SCAN+rVV10, with Bader's analysis of the density", "program": "our DFT code", "known_error": "In our tests on over 100 crystals, our DFT code's and VASP's mean charges of an element differed by 0.01 e in the median, and by about 0.3 e at most, in perchlorates, where our DFT code's match a calculation with all the electrons."}, "notes": ["A Bader charge is not an oxidation state: in a salt it's usually smaller, and in an alloy it also counts how the atoms share the space.", "Our own script averages the atoms' charges, and gives any maximum of the density on a bond between two like atoms of a non-metal or metalloid to those atoms.", "The values leave out spin–orbit coupling.", "The remaining notes are on the crystal's structure and ground state.", "The gap of a halide in r²SCAN+rVV10 is typically 25 to 35% too narrow, by our tests."], "values": {"mean_charges_e": {"K": 0.88, "Hf": 2.38, "Br": -0.68, "Cl": -0.71}, "mean_basin_volumes_Å3": {"K": 22.5, "Hf": 11.9, "Br": 37.6, "Cl": 31.8}}, "structure": {"cell": {"a": 12.376, "b": 7.379, "c": 7.495, "beta": 127.69}, "sites": [["K", "4i", 0.2481, 0, 0.7659], ["Hf", "2a", 0, 0, 0], ["Br", "8j", 0.0357, 0.249, 0.2795], ["Cl", "4i", 0.2438, 0, 0.182]], "relaxed_in": "r²SCAN+rVV10", "starting_structure": "a calculated one from the Alexandria database"}, "ground_state": {"method": "r²SCAN+rVV10", "program": "our DFT code", "energy_above_hull_meV_per_atom": 6, "magnetic_order": "none"}, "run_times": {"this_property": ["Our DFT code, r²SCAN+rVV10 single point with Bader charges (9 atoms, 144 k-points): 20 s on 4 vCPUs (AMD EPYC)."]}}